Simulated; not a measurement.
{"formula": "Pd8Sb2P", "space_group": "C2/m", "property": "Mössbauer parameters", "of": {"nucleus": "121Sb"}, "method": {"name": "r²SCAN", "program": "dft", "known_error": "In our tests its isomer shifts missed 16 measured ones by 0.5 mm/s on average, and its quadrupole couplings missed 83 measured ones of various elements, three of them Sb's, by 10% in the median."}, "notes": ["The parameters are for atoms at rest. Velocities are for the γ ray of 37.13 keV. The coupling is eQVzz, for the ground level's tabulated quadrupole moment Q of −543 mb (Stone, IAEA, INDC(NDS)-0833, 2021).", "The isomer shift is against InSb, from the density at the nucleus by a straight line that is fitted to the measured shifts of 16 sites. In our tests that line put InSb itself at +0.47 mm/s, and not at zero. How well it ranks similar crystals hasn't been tested.", "Spin–orbit coupling is left out, which can move the gradients at and beside Sb. In our tests it moved some heavy elements' by next to nothing, and Bi's in Bi₂Se₃ by over half."], "structure": {"cell": {"a": 14.677, "b": 4.411, "c": 5.85, "beta": 110.58}, "sites": [["Pd", "4i", 0.1035, 0, 0.4027], ["Pd", "4i", 0.1462, 0, 0.9278], ["Pd", "4i", 0.3024, 0, 0.7469], ["Pd", "4i", 0.4861, 0, 0.2191], ["Sb", "4i", 0.3226, 0, 0.3146], ["P", "2a", 0, 0, 0]], "relaxed_in": "r²SCAN", "starting_structure": "a calculated one from the Alexandria database"}, "values": {"sites": {"Sb": {"isomer_shift_mm_per_s": 1.71, "quadrupole_coupling_mm_per_s": -2.31, "Vzz_1e21_V_per_m2": 5.27, "asymmetry": 0.74, "Vzz_axis": "at 47° to its shortest bond (to Pd)"}}}, "ground_state": {"method": "r²SCAN", "program": "dft", "energy_above_hull_meV_per_atom": 36, "magnetic_order": "none"}, "notes_on_the_results": {"notes": ["By Löwdin's projections, Sb's valence shell holds 1.55 s and 3.35 p electrons, of which the p orbital along the axis of Vzz holds 1.10 electrons, and the two across it 1.12 each on average. These counts move charge from anions to cations, so they compare only between sites with like neighbours, and to about 0.03 electron. In our tests an imbalance of under 0.2 electron followed the gradient poorly. In a few test crystals an s electron was worth about −19 mm/s of shift, and a p electron +1."]}, "run_times": {"this_property": ["r²SCAN single point with electric field gradients, 2 runs (11 atoms): 12 s (540 k-points) and 36 s (1,125 k-points) on 16 vCPUs.", "r²SCAN single point (11 atoms, 540 k-points): 21 s on 16 vCPUs (AMD EPYC).", "Together these used 18 vCPU-minutes."]}}